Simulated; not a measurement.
{"material": "HfAl₃ on GaN(000-1)", "family": "contacts to nitride semiconductors", "design": {"semiconductor": "GaN", "face": "(000-1)", "contact": "HfAl3"}, "name": "HfAl₃ on GaN(000-1)", "semiconductor": "GaN", "semiconductor_face": "(000-1)", "contact": "HfAl3", "contact_structure": "D0₂₃", "contact_space_group": "I4/mmm", "spin": "none, so any magnetic order is left out", "terminating_element": null, "segregated_element": null, "method": "Periodic cells of alternating semiconductor and contact, each with two interfaces and its own orientation of the contact, which takes the strain. The learned potential PET-MAD chose each cell's endings and arrangement. Our DFT code then relaxed all but the semiconductor's middle in r²SCAN (PAW, 480 eV). A barrier joins r²SCAN's Fermi level to the bulk's HSE06 band edges through the electrostatic potential in that middle, with spin–orbit coupling in the valence edge. It is the named face's, and the interface energy is the mean of that face's and the opposite one's. The interface energy is against the bulk semiconductor and the strained contact, whose strain energy is the learned potential's, at the chemical potentials given, which are in the middle of any range that is left free, and against the pure element for any added atoms. That with no reservoir has each cell at the potentials that favour it least, of those that the two crystals allow. A relaxation has settled once its forces are under 0.12 eV/Å and the next step promises under 0.03 eV, or once they are under 0.35 eV/Å and two steps have gained under 0.03 eV.", "check_against_measurements": {"summary": "This method failed its comparison with measurements on such contacts. Against published electron barriers of 13 contacts on GaN and AlN, it was 1.16 eV off (root mean square), though studies of n-type and p-type layers differ by more than that among themselves. Within one study, the difference between two contacts was 1.00 eV off, which is worse than the 0.42 eV of predicting none. AlGaN₂, BN, most compounds and interface energies are unchecked. That comparison came before the search was made to favour stoichiometric faces, and a rerun of most of its cases was still worse than predicting none. The calculated gaps of GaN and AlN are 3.15 and 5.61 eV, against a measured 3.43 (Liu et al., MRS Proceedings) and 6.02 (Physical Review B 82, 075208, 2010). So these values are this method's, and aren't known to be a real contact's.", "properties": {}}, "notes": ["on this polar face the barrier is rough, as the potential's slope in the semiconductor's middle is followed in a straight line to the face", "every interface is clean and at 0 K; the search lets the outer 3 to 4 Å of each crystal mix, which for a reactive metal can take up most or all of the contact, as that may be only 11 Å thick", "the search is short and can miss the lowest arrangement, and the barriers have no image lowering or band bending", "the k-mesh is shifted to leave out the zone's centre, so states at a band's very edge aren't sampled; a negative barrier means that the Fermi level lies in the band, and its size is rough", "VASP supplied the band edges' small steps from the k-mesh to the true extrema, and the spin–orbit shift", "in choosing the cells, any more or less N than a stoichiometric face has was priced at whichever end of the semiconductor's range of chemical potentials favours it least", "the search could add or remove outer atoms, so the element that meets the contact needn't be the one that usually ends this face"], "caution": "Some of these results are doubtful; see the notes after them.", "electron_barrier_eV": 0.42, "hole_barrier_eV": 2.73, "hse06_band_gap_eV": 3.15, "interface_energy_J_per_m2": -0.83, "interface_energy_with_no_reservoir_J_per_m2": 0.1, "values_are": "means over the cells", "cells_without_a_result": 0, "barrier_standard_error_eV": 0.27, "barrier_standard_error_is": "from the 0.27 eV by which such a contact's cells usually scatter", "chemical_potentials_against_the_elements_eV": {"Ga": -0.65, "N": -0.65, "Hf": -0.88, "Al": -0.29}, "cells": [{"contact_face": "(001)", "contact_strains_percent": [-1.8, -5.5], "area_angstrom2": 44.0, "formula": "Al43Ga40Hf15N47", "electron_barrier_eV": 0.42, "hole_barrier_eV": 2.73, "interface_energy_J_per_m2": -0.83, "rough_electron_barrier_at_the_opposite_face_eV": 0.21, "k_mesh": [6, 4, 1], "largest_force_eV_per_angstrom": 0.08, "relaxation_settled": true, "thickest_mixed_layer_angstrom": 0.6, "contact_atoms": 58, "contact_atoms_over_3.6_angstrom_from_the_semiconductors": 38, "structure_from_the_learned_potential": {"lattice_angstrom": [[4.783, 2.761, 0.0], [-6.377, 5.523, 0.0], [1.086, -0.205, 43.626]], "species": ["Al", "Al", "Al", "Al", "Al", "Al", "Hf", "Hf", "Hf", "Al", "N", "N", "N", "N", "N", "Al", "Ga", "Ga", "Ga", "Ga", "N", "Ga", "N", "N", "N", "N", "Ga", "Ga", "Ga", "Ga", "Ga", "N", "N", "N", "N", "N", "Ga", "Ga", "Ga", "Ga", "Ga", "N", "N", "N", "N", "N", "Ga", "Ga", "Ga", "Ga", "Ga", "N", "N", "N", "N", "N", "Ga", "Ga", "Ga", "Ga", "Ga", "N", "N", "N", "N", "N", "Ga", "Ga", "Ga", "Ga", "Ga", "N", "N", "N", "N", "N", "Ga", "Ga", "Ga", "Ga", "Ga", "N", "N", "N", "N", "N", "Ga", "Ga", "Ga", "Ga", "Ga", "N", "N", "N", "N", "N", "Al", "Al", "Al", "Al", "Al", "N", "N", "Hf", "Hf", "Hf", "Al", "Al", "Al", "Al", "Al", "Al", "Al", "Al", "Al", "Al", "Al", "Al", "Hf", "Hf", "Hf", "Al", "Al", "Al", "Al", "Al", "Al", "Hf", "Hf", "Hf", "Al", "Al", "Al", "Al", "Al", "Al", "Al", "Al", "Al", "Al", "Al", "Al", "Hf", "Hf", "Hf"], "cartesian_positions_angstrom": [[-2.715, 7.141, -13.358], [1.066, 6.174, -13.386], [-1.349, 4.769, -13.309], [-5.112, 5.662, -13.351], [2.292, 3.9, -13.35], [-0.061, 2.462, -13.377], [-1.596, 2.704, -10.937], [-0.037, 5.518, -10.847], [-3.247, 5.565, -11.041], [1.598, 2.726, -10.792], [-3.17, 3.724, -10.027], [0.07, 3.619, -10.046], [-1.635, 6.505, -10.03], [3.186, 3.562, -10.09], [1.508, 0.956, -10.08], [4.776, 2.75, -10.77], [0.015, 3.664, -8.06], [-3.181, 3.691, -8.036], [1.588, 0.922, -8.105], [3.193, 3.659, -8.101], [4.787, 2.763, -7.466], [-1.606, 6.449, -8.056], [-0.0, 5.516, -7.484], [-1.59, 2.746, -7.486], [-3.197, 5.528, -7.467], [1.604, 2.754, -7.466], [-3.191, 5.525, -5.489], [-1.59, 2.753, -5.498], [-0.001, 5.519, -5.495], [0.004, 0.004, -5.495], [1.6, 2.758, -5.495], [-4.781, 6.443, -4.88], [-3.186, 3.677, -4.892], [-1.593, 6.442, -4.887], [3.19, 3.68, -4.883], [0.001, 3.678, -4.889], [-4.783, 6.443, -2.917], [-3.188, 3.682, -2.917], [-1.594, 6.443, -2.917], [3.188, 3.682, -2.917], [0.0, 3.682, -2.917], [-3.188, 5.522, -2.277], [-1.594, 2.761, -2.277], [0.0, 5.522, -2.277], [0.0, 0.0, -2.277], [1.594, 2.761, -2.277], [-3.188, 5.522, -0.32], [-1.594, 2.761, -0.32], [0.0, 5.522, -0.32], [0.0, 0.0, -0.32], [1.594, 2.761, -0.32], [-4.783, 6.443, 0.32], [-3.188, 3.682, 0.32], [-1.594, 6.443, 0.32], [3.188, 3.682, 0.32], [0.0, 3.682, 0.32], [-4.783, 6.443, 2.277], [-3.188, 3.682, 2.277], [-1.594, 6.443, 2.277], [3.188, 3.682, 2.277], [0.0, 3.682, 2.277], [-3.188, 5.522, 2.917], [-1.594, 2.761, 2.917], [0.0, 5.522, 2.917], [0.0, 0.0, 2.917], [1.594, 2.761, 2.917], [-3.188, 5.525, 4.864], [-1.594, 2.764, 4.861], [0.001, 5.523, 4.864], [0.001, 0.004, 4.864], [1.594, 2.764, 4.861], [-4.782, 6.448, 5.514], [-3.188, 3.682, 5.514], [-1.594, 6.446, 5.508], [3.185, 3.686, 5.511], [-0.001, 3.681, 5.516], [-0.001, 3.678, 7.458], [3.181, 3.692, 7.45], [-1.596, 6.447, 7.447], [1.597, 0.934, 7.456], [-3.187, 3.677, 7.455], [-0.007, 5.519, 8.1], [-0.005, 0.014, 8.086], [-1.591, 2.761, 8.129], [-3.19, 5.519, 8.095], [1.596, 2.773, 8.131], [-0.014, 5.523, 10.028], [-0.013, 0.023, 10.008], [-1.592, 2.762, 10.072], [-3.173, 5.5, 10.022], [1.598, 2.787, 10.075], [-1.61, 6.485, 10.654], [-3.21, 3.652, 10.696], [0.002, 3.679, 10.768], [1.605, 0.923, 10.662], [3.199, 3.686, 10.767], [-3.181, 3.601, 12.587], [-1.588, 6.557, 12.524], [-0.06, 3.92, 12.652], [1.653, 0.821, 12.501], [3.295, 3.644, 12.682], [-1.733, 4.744, 12.96], [-4.754, 4.551, 13.165], [1.619, 4.184, 14.946], [-5.934, 5.9, 14.867], [-2.124, 5.002, 15.002], [0.24, 6.436, 15.049], [-0.739, 2.734, 15.21], [-3.531, 7.325, 14.715], [-2.664, 3.18, 17.23], [-1.627, 6.869, 17.177], [1.082, 2.26, 17.154], [-4.028, 5.483, 17.16], [3.43, 3.627, 17.173], [-0.248, 4.579, 17.22], [-2.144, 5.022, 19.376], [-5.868, 5.94, 19.344], [1.581, 4.102, 19.37], [0.246, 6.407, 19.453], [-3.477, 7.321, 19.424], [-0.807, 2.721, 19.455], [-0.285, 4.563, 21.535], [-4.005, 5.485, 21.53], [3.435, 3.638, 21.529], [-1.616, 6.864, 21.531], [1.047, 2.259, 21.53], [-2.675, 3.18, 21.536], [0.249, 6.404, 23.615], [-3.471, 7.323, 23.616], [-0.814, 2.721, 23.611], [-2.142, 5.021, 23.698], [-5.863, 5.941, 23.699], [1.577, 4.101, 23.694], [-0.284, 4.561, 25.872], [-3.998, 5.484, 25.884], [3.432, 3.639, 25.876], [-1.608, 6.865, 25.88], [1.046, 2.258, 25.874], [-2.672, 3.185, 25.877], [0.257, 6.41, 28.12], [-3.48, 7.333, 28.129], [-0.816, 2.719, 28.102], [-2.13, 5.035, 28.108], [-5.863, 5.935, 28.116], [1.568, 4.107, 28.079]]}, "structure_relaxed_in_r2scan": {"lattice_angstrom": [[4.783, 2.761, 0.0], [-6.377, 5.523, 0.0], [1.15, -0.171, 43.585]], "species": ["Al", "Al", "Al", "Al", "Al", "Al", "Hf", "Hf", "Hf", "Al", "N", "N", "N", "N", "N", "Al", "Ga", "Ga", "Ga", "Ga", "N", "Ga", "N", "N", "N", "N", "Ga", "Ga", "Ga", "Ga", "Ga", "N", "N", "N", "N", "N", "Ga", "Ga", "Ga", "Ga", "Ga", "N", "N", "N", "N", "N", "Ga", "Ga", "Ga", "Ga", "Ga", "N", "N", "N", "N", "N", "Ga", "Ga", "Ga", "Ga", "Ga", "N", "N", "N", "N", "N", "Ga", "Ga", "Ga", "Ga", "Ga", "N", "N", "N", "N", "N", "Ga", "Ga", "Ga", "Ga", "Ga", "N", "N", "N", "N", "N", "Ga", "Ga", "Ga", "Ga", "Ga", "N", "N", "N", "N", "N", "Al", "Al", "Al", "Al", "Al", "N", "N", "Hf", "Hf", "Hf", "Al", "Al", "Al", "Al", "Al", "Al", "Al", "Al", "Al", "Al", "Al", "Al", "Hf", "Hf", "Hf", "Al", "Al", "Al", "Al", "Al", "Al", "Hf", "Hf", "Hf", "Al", "Al", "Al", "Al", "Al", "Al", "Al", "Al", "Al", "Al", "Al", "Al", "Hf", "Hf", "Hf"], "cartesian_positions_angstrom": [[-2.78, 7.117, -13.362], [1.028, 6.163, -13.417], [-1.389, 4.757, -13.329], [-5.188, 5.623, -13.331], [2.215, 3.854, -13.338], [-0.126, 2.41, -13.387], [-1.61, 2.694, -10.952], [-0.052, 5.516, -10.897], [-3.277, 5.567, -11.046], [1.613, 2.752, -10.814], [-3.186, 3.715, -10.026], [0.063, 3.624, -10.051], [-1.634, 6.51, -10.032], [3.198, 3.571, -10.064], [1.507, 0.983, -10.061], [4.786, 2.761, -10.779], [0.014, 3.668, -8.093], [-3.184, 3.692, -8.068], [1.591, 0.937, -8.118], [3.201, 3.665, -8.114], [4.794, 2.766, -7.454], [-1.604, 6.454, -8.086], [-0.002, 5.519, -7.473], [-1.589, 2.754, -7.471], [-3.196, 5.531, -7.459], [1.605, 2.766, -7.453], [-3.191, 5.527, -5.503], [-1.591, 2.757, -5.509], [-0.001, 5.52, -5.508], [0.005, 0.003, -5.504], [1.6, 2.762, -5.503], [-4.781, 6.446, -4.867], [-3.188, 3.681, -4.877], [-1.593, 6.444, -4.873], [3.192, 3.682, -4.87], [0.001, 3.681, -4.874], [-4.783, 6.443, -2.917], [-3.188, 3.682, -2.917], [-1.594, 6.443, -2.917], [3.188, 3.682, -2.917], [0.0, 3.682, -2.917], [-3.188, 5.522, -2.277], [-1.594, 2.761, -2.277], [0.0, 5.522, -2.277], [0.0, 0.0, -2.277], [1.594, 2.761, -2.277], [-3.188, 5.522, -0.32], [-1.594, 2.761, -0.32], [0.0, 5.522, -0.32], [0.0, 0.0, -0.32], [1.594, 2.761, -0.32], [-4.783, 6.443, 0.32], [-3.188, 3.682, 0.32], [-1.594, 6.443, 0.32], [3.188, 3.682, 0.32], [0.0, 3.682, 0.32], [-4.783, 6.443, 2.277], [-3.188, 3.682, 2.277], [-1.594, 6.443, 2.277], [3.188, 3.682, 2.277], [0.0, 3.682, 2.277], [-3.188, 5.522, 2.917], [-1.594, 2.761, 2.917], [0.0, 5.522, 2.917], [0.0, 0.0, 2.917], [1.594, 2.761, 2.917], [-3.189, 5.523, 4.872], [-1.595, 2.764, 4.869], [0.0, 5.522, 4.872], [0.0, 0.004, 4.873], [1.593, 2.764, 4.868], [-4.781, 6.449, 5.51], [-3.188, 3.681, 5.512], [-1.594, 6.445, 5.505], [3.184, 3.686, 5.506], [-0.001, 3.681, 5.512], [0.0, 3.68, 7.466], [3.18, 3.693, 7.457], [-1.596, 6.445, 7.457], [1.598, 0.934, 7.464], [-3.188, 3.676, 7.467], [-0.006, 5.519, 8.1], [-0.005, 0.013, 8.07], [-1.588, 2.764, 8.12], [-3.189, 5.518, 8.089], [1.596, 2.774, 8.123], [-0.018, 5.521, 10.05], [-0.018, 0.03, 10.007], [-1.587, 2.765, 10.082], [-3.178, 5.502, 10.037], [1.6, 2.794, 10.09], [-1.615, 6.491, 10.639], [-3.205, 3.65, 10.689], [0.004, 3.682, 10.776], [1.604, 0.925, 10.647], [3.203, 3.692, 10.751], [-3.165, 3.592, 12.596], [-1.624, 6.582, 12.523], [-0.042, 3.912, 12.694], [1.564, 0.79, 12.494], [3.316, 3.671, 12.684], [-1.718, 4.752, 12.92], [-4.756, 4.509, 13.124], [1.644, 4.202, 14.915], [-5.96, 5.89, 14.834], [-2.131, 4.996, 14.931], [0.24, 6.43, 14.97], [-0.727, 2.75, 15.173], [-3.559, 7.322, 14.59], [-2.666, 3.182, 17.214], [-1.632, 6.862, 17.154], [1.087, 2.269, 17.138], [-4.04, 5.476, 17.135], [3.433, 3.635, 17.162], [-0.249, 4.578, 17.206], [-2.144, 5.02, 19.326], [-5.87, 5.945, 19.305], [1.581, 4.105, 19.336], [0.242, 6.409, 19.419], [-3.475, 7.319, 19.404], [-0.809, 2.721, 19.436], [-0.281, 4.569, 21.499], [-4.005, 5.484, 21.495], [3.437, 3.639, 21.494], [-1.613, 6.862, 21.494], [1.046, 2.259, 21.492], [-2.677, 3.187, 21.497], [0.25, 6.406, 23.573], [-3.477, 7.325, 23.563], [-0.813, 2.725, 23.563], [-2.142, 5.026, 23.688], [-5.866, 5.942, 23.686], [1.578, 4.106, 23.684], [-0.278, 4.569, 25.841], [-4.006, 5.482, 25.843], [3.43, 3.643, 25.84], [-1.614, 6.866, 25.844], [1.046, 2.262, 25.838], [-2.67, 3.191, 25.842], [0.264, 6.413, 28.086], [-3.491, 7.327, 28.07], [-0.815, 2.723, 28.061], [-2.133, 5.043, 28.054], [-5.877, 5.928, 28.056], [1.574, 4.107, 28.033]]}}], "notes_on_the_results": {"notes": ["in cell 1 the two interfaces together hold much more N than the semiconductor's formula gives, as the search could add and remove atoms; a real contact with less N to draw on could have another barrier", "a negative interface energy may mean that the two crystals gain by reacting, or may come from where a free chemical potential was put in its range. The barrier is that of the arrangements found, and another search could give a different one", "the search could add or remove atoms at the chemical potentials given, as if from a reservoir, and the interface energy includes what that gained; had the two crystals been their only source, with pure elements left over, the same cells would give 0.10 J/m², or less if those elements reacted in turn"]}, "run_times": ["structure search with the learned potential PET-MAD (145 atoms): 729 s on 16 vCPUs (Intel Xeon).", "r²SCAN relaxation in our DFT code (145 atoms): 376 s on 16 vCPUs (AMD EPYC).", "r²SCAN single point in our DFT code (145 atoms): 847 s on 16 vCPUs (AMD EPYC)."]}